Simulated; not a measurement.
{"formula": "Ge2Te2Se", "space_group": "Cmc2_1", "property": "lattice thermal conductivity", "of": {"temperature_K": 300}, "method": {"name": "harmonic phonons by finite displacements in r²SCAN+rVV10", "program": "Our DFT code for the forces and phonopy 4.13 for the interpolation, with our own scripts for the force constants and sums", "known_error": "In our tests of r²SCAN, 11 of 136 crystals with a measured structure had an imaginary mode, and in 7 crystals whose lowest mode was at 20i to 73i cm⁻¹, VASP's lay within 9 cm⁻¹ of it."}, "notes": ["The electrons are smeared by 0.15 eV, which weakens any anomaly that comes from the Fermi surface.", "In a metal an imaginary mode can depend on the functional: in our test on a compound without moments, one of about 70i cm⁻¹ in r²SCAN was a real 75 in PBEsol.", "The k-points can move a metal's low modes far: in our tests a denser mesh raised one by half in one metal, and made a large imaginary one real in another.", "Wavevectors q are in the reciprocal axes of the conventional cell. After ≡ comes the shortest equivalent one.", "The values leave out spin–orbit coupling."], "caution": "Some of these results are doubtful; see the notes after them.", "values": {"conductivity_W_per_m_K": null}, "structure": {"cell": {"a": 3.92, "b": 23.054, "c": 5.788}, "sites": [["Ge", "4a", 0, 0.1079, 0], ["Ge", "4a", 0, 0.3074, 0.0554], ["Te", "4a", 0, 0.2969, 0.5755], ["Te", "4a", 0, 0.4825, 0.4944], ["Se", "4a", 0, 0.1164, 0.568]], "relaxed_in": "r²SCAN+rVV10", "starting_structure": "a calculated one from the Alexandria database"}, "ground_state": {"method": "r²SCAN+rVV10", "program": "our DFT code", "energy_above_hull_meV_per_atom": 79, "magnetic_order": "none"}, "notes_on_the_results": {"notes": ["No conductivity was calculated, since the Boltzmann equation needs every phonon to be real.", "The imaginary modes weren't calculated again with more k-points, although too few can make one where the bands are steep.", "There are imaginary modes at 2 of the 6 wavevectors that were calculated. The lowest calculated mode is 37i cm⁻¹ at the zone-boundary point q = (1, 0, 0) ≡ (0, 1, 0). It has 69% of its kinetic energy on Te, 20% on Ge and 11% on Se, and moves the atoms mostly along c. Te moves furthest. So the crystal, as calculated, would distort at 0 K, unless zero-point motion prevents it. Heat can make such a structure stable, which harmonic phonons can't show."]}, "run_times": {"this_property": ["Our DFT code, r²SCAN+rVV10 single point, 81 runs: from 21 s (10 atoms, 224 k-points) to 83 s (20 atoms, 112 k-points) on 16 vCPUs, summing to 62 min.", "phonopy, phonon spectrum and thermal properties from given force constants (10 atoms): 2 s on 4 vCPUs (AMD EPYC).", "phonopy, phonon density of states from given force constants (10 atoms): 2 s on 4 vCPUs (AMD EPYC).", "Together these used 16 vCPU-hours."]}}